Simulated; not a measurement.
{"formula": "Zn2AlCr3Se8", "space_group": "R-3m", "property": "infrared spectrum", "method": {"name": "r²SCAN, from the harmonic vibrations at Γ and the Born charges, with those charges from Berry phases, and with the electronic permittivity in PBEsol+U (U = 2.8 eV on Cr)", "program": "dft", "known_error": "In our tests of r²SCAN on 200 measured infrared and Raman lines of 41 crystals, half of the frequencies were within 1.6% and nine in ten within 7%, soft ones worst, but no intensity was compared with a measurement; none of those tests was on a magnet."}, "notes": ["By symmetry, the optical modes are 4A1g + 5Eg, seen in Raman spectra alone; 6A2u + 8Eu, seen in infrared spectra alone; and 2A1u + A2g, seen in neither.", "Only a few kinds of bond are examined in naming a mode's motion, so it may also stretch others.", "The lines are at their harmonic, transverse frequencies. Stability away from Γ wasn't calculated. Intensities are areas, averaged over directions and for a mole of the formula as it's written. A relative one has the largest as 100, and is null where symmetry forbids the line. Brackets give the direction of the field that is absorbed. Only the main shares of the kinetic energy are given.", "The remaining notes are on the crystal's structure and ground state.", "r²SCAN can choose the wrong magnetic order, or give one to a crystal that really has none."], "caution": "Some of these results are doubtful; see the notes after them.", "values": {"infrared_active_lines": 14, "strongest_line_cm-1": 267, "its_intensity_km_per_mol": 1234, "total_intensity_km_per_mol": 3180, "highest_polar_longitudinal_frequency_cm-1": 345, "lines": [{"frequency_cm-1": 94, "symmetry": "Eu (⊥ c)", "relative_intensity": 5, "raman_active": false, "kinetic_energy": "Se 50%, Zn 34%"}, {"frequency_cm-1": 95, "symmetry": "A2u (∥ c)", "relative_intensity": 0, "raman_active": false, "kinetic_energy": "Se 47%, Zn 41%"}, {"frequency_cm-1": 97, "symmetry": "Eu (⊥ c)", "relative_intensity": 0, "raman_active": false, "kinetic_energy": "Se 71%, Cr 19%"}, {"frequency_cm-1": 99, "symmetry": "A1u", "relative_intensity": null, "raman_active": false, "kinetic_energy": "Se 72%, Cr 28%"}, {"frequency_cm-1": 107, "symmetry": "Eg", "relative_intensity": null, "raman_active": true, "kinetic_energy": "Zn 57%, Se 43%"}, {"frequency_cm-1": 108, "symmetry": "A1g", "relative_intensity": null, "raman_active": true, "kinetic_energy": "Zn 63%, Se 37%"}, {"frequency_cm-1": 138, "symmetry": "Eg", "relative_intensity": null, "raman_active": true, "kinetic_energy": "Se 98%"}, {"frequency_cm-1": 145, "symmetry": "A2g", "relative_intensity": null, "raman_active": false, "kinetic_energy": "Se 100%"}, {"frequency_cm-1": 148, "symmetry": "Eu (⊥ c)", "relative_intensity": 2, "raman_active": false, "kinetic_energy": "Se 72%, Cr 21%"}, {"frequency_cm-1": 150, "symmetry": "Eg", "relative_intensity": null, "raman_active": true, "kinetic_energy": "Se 100%"}, {"frequency_cm-1": 178, "symmetry": "Eg", "relative_intensity": null, "raman_active": true, "kinetic_energy": "Se 89%"}, {"frequency_cm-1": 180, "symmetry": "A1g", "relative_intensity": null, "raman_active": true, "kinetic_energy": "Se 91%"}, {"frequency_cm-1": 195, "symmetry": "A2u (∥ c)", "relative_intensity": 8, "raman_active": false, "kinetic_energy": "Se 51%, Zn 39%", "motion": "stretches Zn–Se"}, {"frequency_cm-1": 200, "symmetry": "Eu (⊥ c)", "relative_intensity": 15, "raman_active": false, "kinetic_energy": "Zn 47%, Se 46%", "motion": "stretches Zn–Se"}, {"frequency_cm-1": 213, "symmetry": "A2u (∥ c)", "relative_intensity": 8, "raman_active": false, "kinetic_energy": "Se 88%"}, {"frequency_cm-1": 218, "symmetry": "Eg", "relative_intensity": null, "raman_active": true, "kinetic_energy": "Se 70%, Zn 30%", "motion": "stretches Zn–Se"}, {"frequency_cm-1": 219, "symmetry": "A1g", "relative_intensity": null, "raman_active": true, "kinetic_energy": "Se 73%, Zn 27%", "motion": "stretches Zn–Se"}, {"frequency_cm-1": 232, "symmetry": "A1g", "relative_intensity": null, "raman_active": true, "kinetic_energy": "Se 99%"}, {"frequency_cm-1": 237, "symmetry": "Eu (⊥ c)", "relative_intensity": 2, "raman_active": false, "kinetic_energy": "Cr 66%, Se 27%", "motion": "stretches Cr–Se"}, {"frequency_cm-1": 244, "symmetry": "A1u", "relative_intensity": null, "raman_active": false, "kinetic_energy": "Cr 72%, Se 28%", "motion": "stretches Cr–Se"}, {"frequency_cm-1": 245, "symmetry": "Eu (⊥ c)", "relative_intensity": 0, "raman_active": false, "kinetic_energy": "Cr 43%, Al 29%, Se 28%", "motion": "stretches Cr–Se"}, {"frequency_cm-1": 267, "symmetry": "Eu (⊥ c)", "relative_intensity": 100, "raman_active": false, "kinetic_energy": "Cr 73%, Se 23%", "motion": "stretches Cr–Se"}, {"frequency_cm-1": 278, "symmetry": "A2u (∥ c)", "relative_intensity": 60, "raman_active": false, "kinetic_energy": "Cr 62%, Se 23%", "motion": "stretches Cr–Se"}, {"frequency_cm-1": 291, "symmetry": "A2u (∥ c)", "relative_intensity": 0, "raman_active": false, "kinetic_energy": "Cr 83%, Se 15%", "motion": "stretches Cr–Se"}, {"frequency_cm-1": 312, "symmetry": "Eu (⊥ c)", "relative_intensity": 27, "raman_active": false, "kinetic_energy": "Cr 43%, Al 41%, Se 16%", "motion": "stretches Cr–Se"}, {"frequency_cm-1": 333, "symmetry": "A2u (∥ c)", "relative_intensity": 29, "raman_active": false, "kinetic_energy": "Al 70%, Cr 20%"}]}, "structure": {"cell": {"a": 7.462, "c": 18.253}, "sites": [["Zn", "6c", 0, 0, 0.3758], ["Al", "3a", 0, 0, 0], ["Cr", "9d", 0.5, 0, 0.5], ["Se", "6c", 0, 0, 0.2409], ["Se", "18h", 0.1542, 0.8458, 0.0866]], "relaxed_in": "r²SCAN", "starting_structure": "a calculated one, made by putting other elements into a structure from the Materials Project or the Crystallography Open Database and relaxing it with the learned potential PET-OMat"}, "ground_state": {"method": "r²SCAN", "program": "dft", "energy_above_hull_meV_per_atom": 6, "magnetic_order": "antiferromagnetic"}, "notes_on_the_results": {"notes": ["HSE06 gave no electronic permittivity. The response to a field didn't converge with the k-points of our usual mesh, and no finer one was run. So PBEsol stood in for HSE06, with a U of 2.8 eV on Cr. In our tests PBEsol+U's value was 8 to 34% above HSE06's in seven magnets, and 81% in one with a narrow gap, so it doesn't compare well with another crystal's in HSE06.", "The Born charges, as means over directions and each element's atoms, are 2.34 for Zn, 2.99 for Al, 1.94 for Cr and −1.69 for Se. A line's dipole needn't follow from the mean Born charges, since their principal values run from 2.27 to 4.42 for Al, from 1.24 to 3.03 for Cr and from −2.12 to −1.38 for Se.", "The remaining notes are on the crystal's structure and ground state.", "Without a U, the gap in r²SCAN of a compound with moments on an open d shell can be several times too narrow."]}, "run_times": {"this_property": ["r²SCAN finite-difference Γ-point phonons with their ground state (28 atoms, 49 k-points, spin-polarised): 7.3 min on 16 vCPUs (AMD EPYC).", "r²SCAN single point with Berry-phase polarisation, 12 runs (28 atoms, 5×5×5 k-mesh, spin-polarised): 53 s to 2.9 min each on 16 vCPUs (AMD EPYC), summing to 24 min.", "HSE06 single point (28 atoms, 16 k-points, spin-polarised): 84 s on 16 vCPUs (AMD EPYC).", "HSE06 DFPT permittivity and Born charges with their ground state (28 atoms, 16 k-points, spin-polarised): 35 min on 32 vCPUs (AMD EPYC).", "PBEsol+U single point (28 atoms, 25 k-points, spin-polarised): 16 s on 4 vCPUs (AMD EPYC).", "PBEsol+U single point (28 atoms, 64 k-points, spin-polarised): 12 s on 16 vCPUs (AMD EPYC).", "PBEsol+U single point with band energies, 4 runs (28 atoms, 64 k-points, spin-polarised): from 14 s (bands at 4 k-points) to 27 s (bands at 39 k-points) on 16 vCPUs (AMD EPYC), summing to 79 s.", "PBEsol+U DFPT permittivity and Born charges with their ground state (28 atoms, 49 k-points, further k-points of its own for the field's response, spin-polarised): 3.1 min on 16 vCPUs (AMD EPYC).", "Together these used 29 vCPU-hours."]}}